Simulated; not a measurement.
{"formula": "Ti2Si2O7", "space_group": "C2/m", "property": "effective masses", "method": {"name": "r²SCAN+U without spin–orbit coupling or phonons, as the bare bands' conductivity masses, averaged over each edge's carriers at 300 K", "program": "The DFT code and BoltzTraP2 26.3.1"}, "notes": ["A carrier's mass is the harmonic mean over directions.", "The distance to the next band is the least at one k-point, among the states within 0.1 eV of the edge.", "The moments are held in their order, which a real crystal may have lost at 300 K. Another order, even of nearly the same energy, can halve or double a heavy mass.", "Values are capped at 50 mₑ. A heavier mass is only rough, and the interpolation's noise can make it far too light.", "These masses can depend strongly on the U, and with the same U two codes differed by a quarter in one of our tests. Real carriers in such a crystal may hop as small polarons, which are left out.", "Coordinates of k are in the reciprocal axes of the conventional cell.", "The remaining notes are on the crystal's structure and ground state.", "r²SCAN+U can choose the wrong magnetic order, or give one to a crystal that really has none.", "A U can give moments to a compound with one d electron that really has none, as it does the metal SrVO₃, and VO₂, whose ions really pair."], "caution": "Some of these results are doubtful; see the notes after them.", "values": {"electron_mass_mₑ": 10, "electron_masses_by_direction_mₑ": {"along b": 8.9, "at 5° from c": 9.8, "at 5° from the normal to the bc plane": 13}, "electron_density_of_states_mass_mₑ": 7.6, "effective_density_of_conduction_states_at_300_K_per_cm3": 5.2e+20, "conduction_bottom_at": "zone-boundary point k = (0, 1, 0.5)", "distance_to_the_next_conduction_band_of_its_spin_eV": 0.06, "hole_mass_mₑ": 19, "hole_masses_by_direction_mₑ": {"at 3° from c": 9.3, "along b": 31, "at 3° from the normal to the bc plane": "over 50"}, "hole_density_of_states_mass_mₑ": 22, "effective_density_of_valence_states_at_300_K_per_cm3": 2.5e+21, "valence_top_at": "zone-boundary point k = (0.5, 0.5, −0.5)", "distance_to_the_next_valence_band_of_its_spin_eV": 2.51}, "structure": {"cell": {"a": 6.401, "b": 8.435, "c": 4.606, "beta": 101.97}, "sites": [["Ti", "4g", 0, 0.3106, 0], ["Si", "4i", 0.2282, 0, 0.4067], ["O", "2c", 0, 0, 0.5], ["O", "4i", 0.3957, 0, 0.7249], ["O", "8j", 0.2397, 0.1589, 0.2075]], "relaxed_in": "r²SCAN+U (U = 1.4 eV on Ti)", "starting_structure": "a calculated one from the Open Quantum Materials Database"}, "ground_state": {"method": "r²SCAN+U", "program": "dft", "energy_above_hull_meV_per_atom": 3, "magnetic_order": "antiferromagnetic"}, "notes_on_the_results": {"notes": ["Holes, whose edge lies at the zone-boundary point k = (0.5, 0.5, −0.5): 9.32 mₑ at 3° from c, 30.6 along b and 59 at 3° from the normal to the bc plane, with a harmonic mean of 19.1. Their density-of-states mass, with all bands and valleys, is 21.7 mₑ. At the edge's own wavevector, the next band of its spin lies 2.75 eV lower. Among the states within 0.1 eV of the edge, that vertical distance falls to about 2.51 eV."], "on_the_method": {"known_error": "We have no test on magnets or on bands as narrow as its electrons' and holes', whose masses depend strongly on the functional and the U, and whose real carriers often hop as small polarons."}}, "run_times": {"this_property": ["r²SCAN+U single point with band energies, 4 runs (11 atoms, 324 k-points, spin-polarised): from 20 s (bands at 125 k-points) to 32 s (bands at 320 k-points) on 16 vCPUs (AMD EPYC), summing to 1.7 min.", "BoltzTraP2, band interpolation and Boltzmann transport (11 atoms, 6 bands, 335 irreducible k-points): 5 s on 4 vCPUs (AMD EPYC).", "Together these used 28 vCPU-minutes."]}}